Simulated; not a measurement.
{"formula": "NiPdZn4", "space_group": "C2/m", "property": "plasma frequency and Fermi velocity", "method": {"name": "r²SCAN", "program": "The DFT code and BoltzTraP2 26.3.1", "known_error": "In our tests on 28 metals, its plasma frequencies missed the measured ones by 13% in the median and were mostly too high, most of all in the magnets Fe and FeSn, at 1.7 and 2.6 times the measured."}, "notes": ["BoltzTraP2 interpolated the bands from 2018 irreducible k-points. The sums over the Fermi surface are at 300 K, without spin–orbit coupling. The plasma frequency is Drude's, unscreened. All electrons are taken to have one mean free path λ, which isn't calculated. Correlations that make electrons heavier are left out."], "structure": {"cell": {"a": 8.497, "b": 3.589, "c": 5.448, "beta": 108.57}, "sites": [["Ni", "2a", 0, 0, 0], ["Pd", "2c", 0, 0, 0.5], ["Zn", "4i", 0.3348, 0, 0.1588], ["Zn", "4i", 0.3392, 0, 0.6802]], "relaxed_in": "r²SCAN", "starting_structure": "a calculated one from the Alexandria database"}, "values": {"plasma_frequency_eV": 7.19, "rms_fermi_velocity_1e5_m_per_s": 9.04, "resistivity_times_mean_free_path_1e-16_ohm_m2": 9.13, "lowest_plasma_frequency_eV": 5.78, "highest_plasma_frequency_eV": 7.9, "resistivity_times_mean_free_path_along_best_axis_1e-16_ohm_m2": 7.81, "resistivity_times_mean_free_path_along_worst_axis_1e-16_ohm_m2": 13.5}, "ground_state": {"method": "r²SCAN", "program": "dft", "energy_above_hull_meV_per_atom": 52, "magnetic_order": "none"}, "notes_on_the_results": {"notes": ["The plasma frequency is 7.90 eV at 4° from the normal to the bc plane, 7.70 along b and 5.78 at 4° from c, with a root mean square of 7.19. On their own k-mesh, these sums have 0.32 states per eV and atom at the Fermi level.", "The resistivity times λ is 7.81 × 10⁻¹⁶ Ω m² normal to the bc plane, 7.91 along b and 13.5 along c, with a harmonic mean of 9.13."]}, "run_times": {"this_property": ["r²SCAN single point with band energies (6 atoms, 576 k-points, bands at 262 k-points): 17 s on 4 vCPUs (AMD EPYC).", "r²SCAN single point with band energies, 4 runs (6 atoms, 576 k-points): from 10 s (bands at 320 k-points) to 19 s (bands at 2,018 k-points) on 16 vCPUs (AMD EPYC), summing to 51 s.", "BoltzTraP2, band interpolation and Boltzmann transport, 3 runs (6 atoms, 4 bands): from 11 s (741 irreducible k-points) to 28 s (2,018 irreducible k-points) on 4 vCPUs (AMD EPYC), summing to 51 s.", "Together these used 18 vCPU-minutes."]}}